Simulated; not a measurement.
{"formula": "YMoN3", "space_group": "C2/c", "property": "surface energy and band edges", "of": {"face": "(0 0 1)", "termination": "N, with 2 N at 1.15 Å beneath it as cut"}, "method": {"name": "r²SCAN on a slab, with HSE06 for the band edges that are marked so", "program": "dft", "known_error": "In our tests on ten faces, ionisation energies were on average 0.4 eV off in HSE06 and 0.8 in r²SCAN, and up to 1.1 and 1.7 too low (MgO), and seven faces' affinities 0.3 and 0.4 eV off on average, and up to 0.9 and 1.2; the surface energy is untested."}, "notes": ["The band edges are the crystal's own, and leave out the face's states in the gap.", "The cut isn't flat, but goes round some atoms.", "The cut breaks 11.7 Y–N (2.37 to 2.50 Å) and 3.9 Mo–N (1.94 Å) bonds per nm², for the two new faces together.", "The slab is bare and stoichiometric. A learned potential (PET-OMat) chose its cut and starting positions, from which r²SCAN relaxed it, with its middle held. A reconstruction may have been missed.", "The remaining notes are on the crystal's structure and ground state.", "The gap in r²SCAN is typically 20 to 30% too narrow, by our tests."], "caution": "Some of these results are doubtful; see the notes after them.", "structure": {"cell": {"a": 10.927, "b": 9.396, "c": 6.2, "beta": 110.74}, "sites": [["Y", "4e", 0, 0.0872, 0.25], ["Y", "4e", 0, 0.6981, 0.25], ["Mo", "8f", 0.2097, 0.4078, 0.2358], ["N", "8f", 0.1107, 0.1116, 0.6523], ["N", "8f", 0.1344, 0.2415, 0.1517], ["N", "8f", 0.1417, 0.4952, 0.4529]], "relaxed_in": "r²SCAN", "starting_structure": "a calculated one from the Materials Project", "slab": {"atoms": 60, "thickness_A": 17.4, "surface_cell": {"a": 7.21, "b": 7.21, "gamma": 98.6}}}, "values": {"surface_energy_J_per_m2": 1.58, "ionisation_energy_eV": 6.11, "electron_affinity_eV": 3.78, "ionisation_energy_hse06_eV": 6.54, "electron_affinity_hse06_eV": 3.55, "gap_at_face_eV": 1.92, "filled_surface_states_above_valence_top_eV": 0.4, "tensile_surface_stress_averaged_over_directions_N_per_m": 3.7, "outer_atoms_move_out_from_slab_middle_A": {"N": -0.42}}, "ground_state": {"method": "r²SCAN", "program": "dft", "energy_above_hull_meV_per_atom": 0, "magnetic_order": "none"}, "notes_on_the_results": {"notes": ["Relaxing moves N atoms by up to 1.6 Å, so the values are of a face that has rearranged, and may no longer end as it was cut.", "The surface energy isn't converged with thickness: a thinner slab gives 1.78 J/m².", "Another cut of this face gives 1.55 J/m²."]}, "run_times": {"this_property": ["The learned potential PET-OMat, first guess at the structure, which DFT may not use (20 atoms): 10 s on 4 vCPUs (AMD EPYC).", "The learned potential PET-OMat, screening and relaxations of candidate slabs, 3 runs (at most 128 atoms): from 2.6 min (1 face) to 13 min (14 faces) on 16 vCPUs (AMD EPYC), summing to 18 min.", "r²SCAN relaxation in a fixed cell, 9 runs (cell with vacuum): from 20 s (40 atoms, 9 k-points, 8 steps) to 54 s (100 atoms, 6 k-points, 4 steps) on 16 vCPUs (AMD EPYC), summing to 5.5 min.", "r²SCAN single point, 10 runs (cell with vacuum): from 12 s (40 atoms, 9 k-points) to 46 s (100 atoms, 8 k-points) on 16 vCPUs (AMD EPYC), summing to 3.3 min.", "r²SCAN single point, 6 runs: from 12 s (20 atoms, 45 k-points) to 35 s (40 atoms, 4 k-points, cell with vacuum) on 4 vCPUs (AMD EPYC), summing to 2.3 min.", "r²SCAN single point with band energies, 4 runs (cell with vacuum): from 30 s (60 atoms, 9 k-points, bands at 20 k-points) to 90 s (100 atoms, 8 k-points, bands at 17 k-points) on 16 vCPUs (AMD EPYC), summing to 3.2 min.", "r²SCAN single point with band energies, 2 runs (20 atoms, bands at 1 k-point): 10 s (36 k-points) and 10 s (30 k-points) on 4 vCPUs (AMD EPYC).", "HSE06 single point with band energies (20 atoms, 36 k-points, bands at 5 k-points): 26 s on 16 vCPUs (AMD EPYC).", "HSE06 single point, 4 runs (4 k-points, cell with vacuum): from 6.9 min (40 atoms) to 15 min (60 atoms) on 16 vCPUs (AMD EPYC), summing to 44 min.", "Together these used 20 vCPU-hours.", "These runs were for 5 cuts of its faces together."]}}